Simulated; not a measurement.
{"material": "amorphous Si₅₂B₄₈ oxide", "family": "silicate glasses and oxynitrides", "design": {"base": "Si", "second": "B", "second_percent": 48, "third": null, "third_percent": 0, "fourth": null, "fourth_percent": 0, "nitrogen": 0}, "nominal_atomic_percent": {"B": 17.39, "O": 63.77, "Si": 18.84}, "method": "One cell of this glass, which learned potentials quenched from the melt and DFT then relaxed. One cell's values scatter about the glass's. Springs kept the hot anions from pairing. So fast a quench leaves more disorder than a real glass has, and the composition may really crystallise or unmix. VASP then calculated the cells in r²SCAN+rVV10 at one k-point, without spin. A cell counts as relaxed if no force is over 0.15 eV/Å. A learned potential proposes how the ions follow a strain or a field, and directions in which it slides are pinned. That can leave one cell's modulus a fifth too high. The moduli are Voigt's averages, an upper bound. Neighbours are counted within 1.32 times the cation's usual distance to its three nearest anions, and their means are over the cations. The mean bond length averages each kind of bond's median. The formation energy is from the elements' crystals and molecules, whose runs had their own cutoff and k-meshes, with no correction. The electrons' responses are plain r²SCAN's. The spectrum is of independent electrons on a finer mesh, with the empty bands raised by HSE06's shift. Tauc's line is fitted where α is 30,000 to 200,000 per cm, and no gap is given where it ends well below the cells' lowest transitions. The index is at 633 nm, from ε∞ in a finite field, with that spectrum's dispersion.", "check_against_measurements": {"summary": "Against measurements on dense films and bulk glasses of oxides and oxynitrides, this method's mean error, and its root-mean-square error in a change, were: density 1% low and 5% (45 cases); Young's modulus 18% low and 21% (29 cases); index 1% high and 3% (34 cases); dielectric constant κ 3% low and 37% (76 cases); Tauc gap 13% low and 23% (31 cases, and 1 with no value). Over amorphous materials of all sorts, they were 1% high and 2% for 50 bond lengths, and 1% high and 13% for 53 coordination numbers. No formation energy or thermal conductivity was compared.", "properties": {"density": {"bar": "met", "least_change_taken_as_resolved": "12%"}, "Young's modulus": {"bar": "missed, with an error in a change of 21% (23% among films), against a bar of 11% and 64% for predicting no change", "least_change_taken_as_resolved": "26%"}, "refractive index": {"bar": "missed, with an error in a change of 4.1% among films, against a bar of 3.5% and 19% for predicting no change", "least_change_taken_as_resolved": "7%"}, "dielectric constant κ": {"bar": "missed, with an error in a change of 37% (45% among films), against a bar of 15% and 90% for predicting no change", "least_change_taken_as_resolved": "57%"}, "Tauc gap": {"bar": "missed, with an error in a change of 23%, against a bar of 9% and 39% for predicting no change", "least_change_taken_as_resolved": "26%"}, "mean bond length": {"bar": "missed, with an error in a change of 2.7% among films, against a bar of 2% and 22% for predicting no change", "least_change_taken_as_resolved": "4%"}, "mean coordination number": {"bar": "missed, with an error in a change of 13% (15% among films), against a bar of 10% and 69% for predicting no change", "least_change_taken_as_resolved": "17%"}}}, "atoms_in_the_cell": {"B": 18, "O": 65, "Si": 19}, "density_g_per_cm3": 2.125, "youngs_modulus_gpa": 41.95, "mean_coordination": 3.514, "mean_bond_length_angstrom": 1.516, "formation_energy_ev_per_atom": -2.749, "static_dielectric_constant": 3.767, "refractive_index": 1.479, "tauc_gap_ev": 7.863, "bulk_modulus_gpa": 27.153, "shear_modulus_gpa": 16.881, "electronic_dielectric_constant": 2.164, "hse06_gap_between_levels_at_gamma_ev": 6.943, "failures": [], "structure_from_the_learned_potential": {"cubic_cell_side_angstrom": 11.186, "positions_angstrom": {"B": [[4.2, 10.986, 1.689], [4.584, 4.956, 2.339], [6.475, 0.86, 1.802], [6.321, 9.949, 6.149], [6.965, 4.983, 2.503], [7.815, 6.046, 6.046], [0.039, 3.878, 1.913], [10.383, 3.04, 6.528], [7.29, 2.643, 3.191], [4.728, 6.88, 3.901], [2.913, 0.497, 6.853], [10.06, 1.586, 10.04], [0.134, 9.338, 7.256], [3.865, 2.559, 2.047], [3.181, 7.114, 7.705], [1.303, 5.151, 0.424], [7.369, 5.71, 9.783], [8.34, 6.694, 3.487]], "O": [[10.958, 1.066, 9.173], [3.779, 3.802, 2.379], [0.923, 8.849, 6.26], [9.859, 10.216, 2.406], [10.806, 1.228, 3.636], [1.897, 0.553, 7.777], [7.314, 3.997, 3.378], [5.603, 11.055, 1.878], [4.059, 3.659, 10.646], [1.48, 4.421, 10.468], [9.196, 7.726, 3.226], [5.691, 10.475, 5.021], [11.117, 8.634, 8.395], [8.318, 4.966, 9.125], [5.351, 3.034, 8.477], [4.414, 4.059, 6.332], [11.162, 1.94, 6.679], [2.261, 6.032, 0.819], [4.679, 6.435, 5.172], [6.094, 5.229, 9.912], [3.89, 10.493, 0.395], [10.11, 3.842, 7.593], [2.98, 10.624, 6.001], [8.355, 1.928, 3.629], [7.445, 9.589, 3.183], [10.543, 2.118, 0.011], [1.891, 8.449, 1.786], [7.71, 6.902, 10.324], [7.74, 6.089, 2.397], [5.386, 8.019, 3.54], [9.913, 3.292, 5.273], [3.536, 10.35, 2.744], [2.71, 8.524, 4.383], [3.344, 8.075, 10.758], [6.892, 8.738, 5.75], [4.861, 9.623, 9.271], [0.159, 5.022, 1.191], [0.721, 0.35, 1.338], [0.785, 7.596, 10.611], [6.407, 10.533, 7.353], [10.191, 3.691, 2.768], [5.828, 8.538, 0.248], [1.013, 10.21, 3.543], [5.812, 4.866, 1.765], [2.022, 1.934, 10.685], [3.368, 8.222, 6.93], [3.681, 1.374, 1.737], [8.732, 1.537, 9.791], [8.396, 8.74, 0.843], [10.717, 6.092, 8.786], [2.017, 6.872, 8.377], [4.206, 6.197, 7.744], [8.956, 6.093, 6.796], [7.878, 6.339, 4.716], [6.61, 2.858, 10.787], [4.142, 6.069, 2.945], [7.482, 9.37, 9.575], [2.751, 3.274, 8.411], [1.035, 2.922, 1.762], [6.354, 0.54, 9.675], [7.528, 0.835, 0.902], [3.841, 1.506, 6.781], [6.641, 5.611, 6.641], [6.267, 2.021, 2.55], [10.777, 10.586, 7.133]], "Si": [[5.023, 5.573, 6.477], [11.154, 11.111, 2.732], [9.52, 5.276, 8.083], [2.313, 9.383, 3.046], [0.292, 0.74, 7.697], [7.343, 8.377, 10.867], [8.749, 9.06, 2.382], [2.479, 9.082, 5.891], [9.856, 2.514, 3.847], [6.312, 9.16, 4.224], [6.304, 10.295, 8.938], [2.583, 3.319, 10.023], [4.48, 9.219, 10.807], [2.073, 7.597, 0.431], [0.584, 7.29, 9.024], [4.069, 2.952, 7.479], [5.536, 3.712, 9.941], [7.337, 1.428, 10.588], [0.847, 1.783, 0.608]]}}, "structure_relaxed_by_dft": {"cubic_cell_side_angstrom": 11.138, "positions_angstrom": {"B": [[4.166, 10.937, 1.681], [4.524, 4.965, 2.327], [6.435, 0.858, 1.788], [6.276, 9.935, 6.1], [6.909, 5.013, 2.472], [7.807, 6.01, 6.016], [0.005, 3.881, 1.894], [10.349, 3.012, 6.507], [7.2, 2.669, 3.168], [4.651, 6.876, 3.891], [2.928, 0.47, 6.82], [10.022, 1.571, 9.998], [0.124, 9.287, 7.225], [3.913, 2.522, 2.061], [3.172, 7.059, 7.707], [1.264, 5.118, 0.399], [7.342, 5.687, 9.739], [8.352, 6.669, 3.462]], "O": [[10.921, 1.074, 9.119], [3.794, 3.766, 2.38], [0.92, 8.791, 6.234], [9.839, 10.186, 2.392], [10.738, 1.23, 3.64], [1.913, 0.517, 7.748], [7.205, 4.019, 3.367], [5.58, 10.991, 1.854], [4.032, 3.657, 10.605], [1.452, 4.398, 10.39], [9.222, 7.694, 3.199], [5.676, 10.468, 4.949], [11.059, 8.585, 8.368], [8.271, 4.904, 9.095], [5.342, 3.034, 8.439], [4.405, 4.034, 6.274], [0.028, 1.932, 6.623], [2.243, 5.969, 0.824], [4.654, 6.44, 5.165], [6.055, 5.235, 9.876], [3.85, 10.442, 0.384], [10.088, 3.792, 7.59], [3.0, 10.548, 5.969], [8.266, 1.945, 3.596], [7.429, 9.513, 3.145], [10.499, 2.073, 0.037], [1.879, 8.392, 1.8], [7.708, 6.886, 10.246], [7.743, 6.077, 2.367], [5.323, 8.002, 3.5], [9.825, 3.265, 5.272], [3.523, 10.292, 2.747], [2.713, 8.44, 4.377], [3.353, 8.002, 10.733], [6.827, 8.704, 5.714], [4.83, 9.576, 9.219], [0.1, 5.007, 1.142], [0.774, 0.352, 1.377], [0.78, 7.567, 10.591], [6.356, 10.524, 7.303], [10.114, 3.681, 2.756], [5.831, 8.519, 0.241], [1.019, 10.158, 3.579], [5.752, 4.951, 1.736], [2.023, 1.918, 10.639], [3.358, 8.177, 6.943], [3.655, 1.351, 1.734], [8.693, 1.538, 9.741], [8.41, 8.714, 0.808], [10.663, 6.046, 8.788], [2.008, 6.818, 8.377], [4.198, 6.14, 7.729], [8.943, 6.038, 6.776], [7.882, 6.329, 4.692], [6.582, 2.866, 10.757], [4.044, 6.048, 2.96], [7.459, 9.35, 9.501], [2.744, 3.257, 8.353], [1.028, 2.943, 1.756], [6.305, 0.549, 9.652], [7.51, 0.846, 0.911], [3.853, 1.484, 6.745], [6.625, 5.581, 6.601], [6.18, 2.033, 2.517], [10.728, 10.54, 7.095]], "Si": [[5.011, 5.549, 6.442], [11.128, 11.067, 2.751], [9.485, 5.22, 8.071], [2.308, 9.322, 3.056], [0.314, 0.734, 7.654], [7.341, 8.355, 10.797], [8.749, 9.017, 2.353], [2.479, 9.013, 5.881], [9.775, 2.51, 3.836], [6.274, 9.127, 4.176], [6.263, 10.268, 8.885], [2.567, 3.302, 9.965], [4.463, 9.17, 10.759], [2.073, 7.539, 0.45], [0.573, 7.246, 9.009], [4.067, 2.936, 7.431], [5.508, 3.716, 9.906], [7.306, 1.437, 10.547], [0.864, 1.775, 0.628]]}}, "run_times": ["melt and quench on the learned potential PET-MAD-S 1.6, 6 runs (97 to 102 atoms): 4,270 to 4,907 s each on 4 vCPUs (AMD EPYC).", "r²SCAN+rVV10 relaxation in VASP, 6 runs (97 to 102 atoms): 249 to 910 s each on 16 vCPUs (AMD EPYC, Intel Xeon).", "r²SCAN response to a field in VASP, 4 runs (97 to 102 atoms): 766 to 1,856 s each on 16 vCPUs (AMD EPYC, Intel Xeon).", "r²SCAN response to a field in VASP (again, by damped steps, as the Born charges had missed their sum rule), 2 runs (102 atoms): 1,504 to 1,667 s each on 16 vCPUs (AMD EPYC).", "r²SCAN+rVV10 force constants in VASP, 4 runs (97 to 102 atoms): 583 to 870 s each on 16 vCPUs (AMD EPYC).", "r²SCAN+rVV10 elastic constants in VASP, 6 runs (97 to 102 atoms): 715 to 1,002 s each on 16 vCPUs (AMD EPYC, Intel Xeon).", "HSE06 levels in VASP, 4 runs (97 to 102 atoms): 106 to 145 s each on 16 vCPUs (AMD EPYC, Intel Xeon).", "r²SCAN optical spectrum in VASP, 4 runs (97 to 102 atoms): 381 to 402 s each on 16 vCPUs (AMD EPYC, Intel Xeon)."]}